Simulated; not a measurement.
{"formula": "Pu2TeCl2", "space_group": "R-3m", "property": "magnetic ordering temperature, exchange couplings and magnons", "method": {"name": "r²SCAN linear response, with a classical Monte Carlo", "program": "The DFT code and UppASD 6.0.2", "known_error": "Our tests had too few crystals with such spins to give its error, but a weak ferromagnet's temperature can be over ten times too high."}, "notes": ["These values belong to the calculated collinear order, which may well not be the real one, and another order would have others.", "The spins are turned slightly, with all the electrons free to relax, and the energy is mapped on E = −Σ J e·e over pairs of unit vectors, so a positive J favours parallel spins.", "The response is on a k-mesh of 784 points, with 62 empty bands and a smearing of 0.1 eV.", "The Curie–Weiss temperature is much rougher than an ordering temperature, and can have the wrong sign where couplings compete.", "The remaining notes are on the crystal's structure and ground state.", "A partly filled 5f shell has several states in r²SCAN, and a calculation can end in one that is up to 0.1 eV per atom above the lowest, with another gap and another ranking of the magnetic orders. In our tests, r²SCAN's volumes for metals with moments on plutonium ran from 6% too small to 10% too large.", "The ground state's moments on plutonium are the spins alone, without the orbital moments that spin–orbit coupling brings. The real moments on plutonium, and their order, may be quite different, and in many such metals they vanish.", "DFT can miss strong correlation in the 5f bands of plutonium, so the real states at the Fermi level may be quite different.", "Without a U, r²SCAN+rVV10 can turn an insulating oxide or halide with moments into a metal.", "r²SCAN+rVV10 can give a metal moments that are too large, or that the real one lacks, and can choose the wrong order."], "caution": "Some of these results are doubtful; see the notes after them.", "values": {"neel_temperature_K": null}, "structure": {"cell": {"a": 4.283, "c": 28.2}, "sites": [["Pu", "6c", 0, 0, 0.4019], ["Te", "3a", 0, 0, 0], ["Cl", "6c", 0, 0, 0.2143]], "relaxed_in": "r²SCAN+rVV10", "starting_structure": "a calculated one from the Alexandria database"}, "ground_state": {"method": "r²SCAN+rVV10", "program": "dft", "energy_above_hull_meV_per_atom": 98, "magnetic_order": "antiferromagnetic", "kind_of_order_is_decided_in_this_method": false}, "notes_on_the_results": {"notes": ["Because of the f moments of Pu, none of the figures below is given as a value.", "An oxide or a halide without a gap is often a false metal, whose couplings can be far from the real crystal's.", "In this calculation it is a metal. Its spins are Pu 5.88 μB, with what they induce around them. Spin–orbit coupling is left out, and the functional describes the f moments of Pu badly, so what follows may be far from the truth.", "The chief couplings in meV, each with the first atom's number of such neighbours and how their spins lie: Pu–Pu +14.9 (6 at 4.28 Å, parallel), +7.4 (3 at 4.59 Å, opposed), −2.0 (3 at 6.28 Å, opposed), −0.42 (6 at 9.72 Å, opposed), +0.01 (6 at 9.72 Å, parallel).", "All of one atom's couplings add up to: Pu +72.7 meV. In such a sum each counts as positive where it favours this order. The model fades them out between 7 and 14 Å, and each sum is of the faded ones, though the chief couplings are given whole. In the model, parallel spins lie 17 meV per spin below this order, with the structure held.", "Cooled in UppASD, the model ends in another collinear order, 17 meV per spin below this order. That gain is 31.5% of the cooled state's energy. In that state the Pu–Pu pairs at 4.59 Å that are opposed in this order have a mean cosine of +1.00, and the Pu–Pu pairs at 6.28 Å that are opposed in this order have a mean cosine of +1.00.", "In a classical Monte Carlo (UppASD) the cooled state orders at 279 K, against 411 K in mean field. That state isn't the collinear order that was calculated. Couplings from small turns may not hold so far from the calculated order, so they suggest only that turning some spins would lower it. The Curie–Weiss temperature is +411 K.", "The remaining notes are on the crystal's structure and ground state.", "The magnetic order is undecided, since the lowest states are too close to rank with confidence.", "Against the structure on which the magnetic orders were first compared, the lowest one's relaxation strains the crystal by up to 2.7%.", "Spin–orbit coupling takes the ground state's density of states at the Fermi level from 0.55 to 1.38 per eV per atom. So large a change may come from a sharp peak, and is then unreliable."]}, "run_times": {"this_property": ["r²SCAN single point (5 atoms, 100 k-points, spin-polarised, light settings): 1.7 min on 4 vCPUs (Intel Xeon).", "r²SCAN single point with exchange couplings (5 atoms, 784 k-points, spin-polarised): 10 min on 16 vCPUs (Intel Xeon).", "UppASD, classical Heisenberg Monte Carlo temperature scan with the model's ground state (2 spins and 154 couplings per cell, supercells of some thousands of spins): 27 s on 16 vCPUs (Intel Xeon).", "Together these used 2.9 vCPU-hours."]}}